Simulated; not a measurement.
{"material": "amorphous SiO₂/largely crystalline HfO₂ with an oxide layer of 75% Sm and 25% Al", "family": "dipole layers between amorphous silica and largely crystalline hafnia", "design": {"dopant": "Sm", "codopant": "Al", "share": 25}, "added_cations_1e14_per_cm2": {"Al": 1.81, "Sm": 5.44}, "method": "Learned potentials made this structure. NEP89 quenched the two films, and PET-MAD relaxed them, and then, with every mass set to 25 u, melted the middle of the stack at 5000 K, held it at 3200 K for 4.5 ps, cooled it to 1400 K in 9 ps and then to 100 K, and relaxed it. r²SCAN in our DFT code at 500 eV (PAW, Γ point, dipole correction) then relaxed it for up to 12 steps, towards 0.12 eV/Å. Atoms tagged 0 stayed where the potentials put them, and those tagged 2 moved as one body. The undoped stacks' and crystalline oxides' values were calculated beforehand in our DFT code, with the same PAW files. A threshold shift is the vacuum step of a blank, which is the same stack with a layer of HfO₂, less this stack's. The learned potential is poor for open 4f shells, so it melted Y in place of Sm, and only the DFT relaxation tells the two apart. There Sm is trivalent, with its 4f electrons held in the core, so their levels are left out of the gap.", "check_against_measurements": "This method missed its check: for six elements, differences between mean shifts were 0.32 V off, where 0.25 was allowed and predicting no change gives 0.44. That supports a large change's direction, and not its size. The other quantities are unchecked. Measured with Al alone, in other stacks: +40 mV for each 10¹⁴/cm² (Suarez-Segovia et al., IEEE Electron Device Letters), and +0.12 V for 0.56 nm of its oxide (Zheng et al., IEEE Transactions on Electron Devices, 2022). No measured shift was compared for Sm.", "limits": "There is no silicon channel, gate metal or fixed charge, and the layer was put at the interface by hand. The potentials have no explicit long-range electrostatics. PET-MAD's energies favour large dipoles more than r²SCAN's do, so it probably exaggerates differences between layers. The slab's free faces can set its gap. The melt's height is fixed by an assumed volume for each oxide, which the added thickness mostly repeats.", "note": "This is one small glass. Its step scatters from glass to glass by 0.6 to 1.2 V, depending on the layer, so only the mean of many is a prediction. A state's shares are as our DFT code divides it among the atoms, and another division would give other shares.", "caution": "Some of these results are doubtful; see the notes after them.", "zero_of_the_shifts": "The blank only adds HfO₂ to HfO₂, which should shift nothing, yet its vacuum step lies 0.26 ± 0.05 V from that of the stack with no layer, for an unknown cause. So the zero of these shifts is unsure by about that much, and those from the blank were mostly more negative than the measured ones.", "threshold_shift_of_all_cells_V": {"mean": -0.41, "standard_error": 0.08, "cells": 128, "mean_from_the_stack_with_no_layer": -0.145}, "r2SCAN": {"vacuum_step_hafnia_less_silica_eV": -0.465, "slab_gap_eV": 4.218, "highest_filled_state_shares": {"Si": 0.0, "O": 0.94, "Hf": 0.05, "Sm": 0.0, "Al": 0.0}, "lowest_empty_state_shares": {"Si": 0.0, "O": 0.41, "Hf": 0.57, "Sm": 0.01, "Al": 0.0}, "threshold_shift_V": -1.151, "largest_force_left_eV_per_angstrom": 0.074, "dopants": {"Al": {"effective_coordination_number": 4.77, "oxygen_bond_angstrom": 1.822, "share_of_its_oxygens_on_Si": 0.44, "share_of_its_oxygens_on_Hf": 0.44}, "Sm": {"effective_coordination_number": 5.31, "oxygen_bond_angstrom": 2.308, "share_of_its_oxygens_on_Si": 0.33, "share_of_its_oxygens_on_Hf": 0.67}}, "Si_O_Si_bridges": 40, "oxygens_on_one_Si": 16, "O_O_bonds": 0}, "structure_from_the_learned_potentials": {"cell_angstrom": [10.5, 10.5, 29.0], "elements": "Si O Si O O O O O O Si O O O O Si Si O Si O Si O O O O Si O Si Si O O Si O O Si Si Si O O O Si O Si O O O Si Si Si Si O O O O O O O O O O O Si Si O O Si O O Si O O O O Hf O O O O O O O O O O O Hf Hf Hf O Hf O O O O O Hf Hf O O Hf O Hf O O O Hf O O O O Hf Hf O O Hf O O O O Hf Hf O O Hf Hf O O Hf O O Hf O O O Hf Hf O O O Hf O Hf O Hf O O O Sm O Sm O O Al O O O O Sm Sm Al O O O Sm Sm", "tags": "11101010110010101110000110000110000010011010110111100110111000100001110011112122211211121222111221212222121122212221211121121112211112211221222211111111111111111111", "positions_angstrom": [[6.5, 9.223, 10.924], [0.223, 0.634, 10.241], [1.773, 8.835, 15.303], [9.895, 1.526, 6.224], [8.599, 4.405, 16.287], [2.95, 8.216, 5.502], [5.637, 10.116, 11.947], [3.954, 6.67, 8.927], [9.357, 3.413, 14.012], [0.294, 3.058, 13.352], [7.539, 0.433, 5.456], [5.524, 9.154, 5.427], [2.05, 9.489, 11.383], [8.316, 4.594, 7.868], [9.318, 0.541, 12.715], [4.426, 3.384, 8.75], [5.175, 3.706, 12.712], [6.989, 5.313, 8.636], [1.81, 2.759, 10.343], [0.412, 2.685, 6.767], [1.203, 8.597, 7.413], [1.874, 0.763, 8.392], [1.94, 2.366, 6.351], [7.4, 5.7, 10.2], [7.604, 6.409, 11.685], [10.326, 4.081, 6.202], [7.068, 9.426, 5.897], [8.041, 10.284, 8.497], [0.317, 2.795, 8.396], [6.356, 6.747, 8.043], [1.571, 4.306, 10.892], [9.375, 7.399, 7.448], [2.1, 6.208, 6.996], [9.219, 7.242, 5.83], [4.06, 9.236, 6.157], [2.875, 1.327, 7.202], [2.95, 4.468, 11.74], [3.12, 4.274, 8.422], [8.546, 5.795, 5.505], [8.308, 3.252, 15.216], [8.157, 1.359, 12.032], [1.636, 7.568, 6.224], [7.541, 10.078, 9.998], [5.764, 4.244, 8.397], [0.419, 4.064, 12.025], [3.967, 3.215, 11.778], [8.265, 1.59, 6.333], [5.114, 7.725, 8.565], [0.589, 9.63, 10.784], [4.598, 2.942, 10.294], [0.134, 1.45, 12.951], [0.289, 7.352, 5.297], [3.415, 0.221, 6.158], [9.955, 9.608, 12.0], [5.498, 8.427, 9.955], [9.588, 9.929, 8.161], [9.11, 6.49, 12.303], [7.978, 1.778, 15.813], [8.682, 10.128, 13.928], [7.849, 1.303, 7.911], [10.303, 8.498, 8.211], [2.657, 5.803, 8.471], [1.54, 5.528, 9.752], [7.112, 9.356, 7.529], [8.732, 4.411, 6.324], [4.313, 8.902, 7.708], [8.168, 8.371, 5.296], [1.026, 1.731, 9.382], [1.473, 3.083, 14.417], [0.174, 8.386, 9.796], [4.19, 2.051, 7.847], [7.878, 3.098, 5.831], [2.61, 1.749, 19.361], [4.989, 5.529, 15.283], [1.031, 5.936, 20.054], [10.481, 8.471, 19.367], [0.859, 4.259, 23.703], [4.231, 6.205, 20.14], [4.361, 4.259, 23.703], [0.86, 9.508, 23.704], [9.612, 1.85, 21.694], [4.305, 0.502, 19.963], [7.724, 6.038, 20.036], [7.86, 9.507, 23.703], [1.313, 4.753, 18.306], [7.682, 4.809, 17.993], [5.902, 7.033, 19.58], [4.362, 9.508, 23.703], [4.725, 9.864, 18.097], [6.111, 9.825, 21.884], [6.109, 1.852, 21.694], [9.612, 9.824, 21.883], [6.083, 8.924, 19.239], [9.741, 4.618, 18.725], [9.28, 8.124, 13.433], [2.61, 8.357, 23.274], [4.357, 7.068, 23.641], [9.916, 1.669, 18.228], [9.612, 3.108, 23.276], [0.452, 8.097, 14.544], [4.361, 5.693, 22.173], [7.863, 4.258, 23.704], [7.863, 7.066, 23.644], [4.362, 1.818, 23.651], [9.642, 6.664, 19.48], [2.61, 4.577, 21.885], [7.764, 3.428, 19.564], [3.016, 0.548, 17.733], [9.612, 4.572, 21.881], [6.111, 3.107, 23.277], [9.612, 8.357, 23.275], [3.75, 8.081, 18.183], [0.861, 7.066, 23.648], [4.362, 0.446, 22.178], [2.605, 7.103, 21.69], [5.807, 5.832, 17.88], [0.862, 1.817, 23.649], [2.258, 3.118, 17.522], [9.674, 10.357, 19.007], [9.68, 2.794, 19.775], [2.613, 1.855, 21.696], [0.542, 6.534, 17.636], [4.353, 7.049, 16.419], [2.611, 3.109, 23.278], [4.258, 3.068, 19.173], [4.374, 2.675, 15.94], [4.363, 4.039, 17.433], [6.112, 4.575, 21.886], [6.112, 7.101, 21.692], [9.858, 7.891, 16.638], [2.283, 10.228, 14.608], [5.488, 8.721, 16.4], [8.395, 7.856, 15.164], [7.862, 0.443, 22.176], [0.86, 5.694, 22.174], [8.118, 0.61, 20.017], [8.487, 6.857, 17.813], [7.861, 1.816, 23.646], [0.862, 0.445, 22.177], [8.953, 9.574, 17.286], [7.863, 5.692, 22.174], [9.614, 7.1, 21.692], [6.111, 8.358, 23.274], [2.612, 9.829, 21.887], [1.103, 9.052, 16.745], [0.94, 0.507, 20.029], [6.244, 1.698, 12.878], [3.711, 1.734, 12.413], [2.224, 7.738, 19.589], [6.067, 0.733, 17.413], [6.334, 3.331, 17.396], [6.078, 2.02, 16.052], [6.61, 5.901, 12.813], [7.394, 8.097, 11.704], [6.803, 3.469, 14.544], [3.0, 7.797, 15.174], [3.496, 10.17, 12.739], [7.312, 9.922, 15.787], [5.818, 4.834, 13.915], [5.81, 0.76, 14.708], [3.066, 5.61, 17.501], [1.168, 3.285, 19.798], [2.444, 1.731, 15.803], [6.227, 1.921, 19.399]]}, "structure_after_r2SCAN": {"cell_angstrom": [10.5, 10.5, 29.0], "elements": "Si O Si O O O O O O Si O O O O Si Si O Si O Si O O O O Si O Si Si O O Si O O Si Si Si O O O Si O Si O O O Si Si Si Si O O O O O O O O O O O Si Si O O Si O O Si O O O O Hf O O O O O O O O O O O Hf Hf Hf O Hf O O O O O Hf Hf O O Hf O Hf O O O Hf O O O O Hf Hf O O Hf O O O O Hf Hf O O Hf Hf O O Hf O O Hf O O O Hf Hf O O O Hf O Hf O Hf O O O Sm O Sm O O Al O O O O Sm Sm Al O O O Sm Sm", "tags": "11101010110010101110000110000110000010011010110111100110111000100001110011112122211211121222111221212222121122212221211121121112211112211221222211111111111111111111", "positions_angstrom": [[6.54, 9.211, 10.906], [0.24, 0.635, 10.222], [1.734, 9.005, 15.191], [9.895, 1.526, 6.224], [8.745, 4.498, 16.181], [2.95, 8.216, 5.502], [5.74, 10.142, 11.927], [3.954, 6.67, 8.927], [9.266, 3.517, 13.808], [0.236, 3.163, 13.232], [7.539, 0.433, 5.456], [5.524, 9.154, 5.427], [2.148, 9.489, 11.224], [8.316, 4.594, 7.868], [9.388, 0.579, 12.593], [4.426, 3.384, 8.75], [5.104, 3.823, 12.718], [6.987, 5.311, 8.636], [1.842, 2.774, 10.305], [0.412, 2.685, 6.767], [1.203, 8.597, 7.413], [1.874, 0.763, 8.392], [1.94, 2.366, 6.351], [7.405, 5.685, 10.191], [7.634, 6.399, 11.67], [10.326, 4.081, 6.202], [7.068, 9.426, 5.897], [8.041, 10.284, 8.497], [0.317, 2.795, 8.396], [6.354, 6.746, 8.037], [1.544, 4.331, 10.813], [9.375, 7.399, 7.448], [2.1, 6.208, 6.996], [9.219, 7.242, 5.83], [4.06, 9.236, 6.157], [2.875, 1.327, 7.202], [2.902, 4.527, 11.677], [3.12, 4.274, 8.422], [8.546, 5.795, 5.505], [8.342, 3.378, 15.113], [8.304, 1.408, 11.806], [1.636, 7.568, 6.224], [7.575, 10.059, 9.989], [5.764, 4.244, 8.397], [0.332, 4.091, 11.855], [3.925, 3.281, 11.779], [8.265, 1.59, 6.333], [5.113, 7.723, 8.57], [0.657, 9.627, 10.728], [4.607, 2.984, 10.308], [0.155, 1.524, 12.943], [0.289, 7.352, 5.297], [3.415, 0.221, 6.158], [10.078, 9.626, 11.976], [5.51, 8.423, 9.958], [9.588, 9.929, 8.161], [9.135, 6.47, 12.275], [8.042, 1.885, 15.668], [8.642, 10.171, 13.745], [7.849, 1.303, 7.911], [10.303, 8.498, 8.211], [2.657, 5.803, 8.471], [1.508, 5.554, 9.688], [7.112, 9.356, 7.529], [8.732, 4.411, 6.324], [4.313, 8.902, 7.708], [8.168, 8.371, 5.296], [1.037, 1.739, 9.379], [1.407, 3.344, 14.281], [0.172, 8.373, 9.784], [4.19, 2.051, 7.847], [7.878, 3.098, 5.831], [2.782, 1.957, 19.281], [4.966, 5.681, 15.26], [1.245, 6.263, 19.962], [10.501, 8.615, 19.157], [1.097, 4.41, 23.64], [4.531, 6.258, 20.085], [4.598, 4.411, 23.64], [1.098, 9.66, 23.64], [9.85, 2.001, 21.631], [4.408, 0.613, 19.879], [7.947, 6.125, 20.006], [8.098, 9.658, 23.64], [1.531, 5.036, 18.292], [7.846, 4.918, 17.895], [6.137, 7.112, 19.522], [4.599, 9.659, 23.64], [4.74, 9.996, 17.975], [6.349, 9.976, 21.82], [6.347, 2.003, 21.631], [9.849, 9.976, 21.82], [6.021, 9.002, 19.14], [9.934, 4.784, 18.68], [9.292, 8.154, 13.356], [2.847, 8.509, 23.211], [4.595, 7.219, 23.578], [10.23, 1.856, 18.157], [9.849, 3.259, 23.213], [0.477, 8.205, 14.429], [4.599, 5.844, 22.11], [8.1, 4.41, 23.641], [8.101, 7.217, 23.581], [4.6, 1.969, 23.587], [9.802, 6.78, 19.417], [2.848, 4.728, 21.822], [7.965, 3.551, 19.444], [3.088, 0.756, 17.657], [9.849, 4.723, 21.818], [6.349, 3.259, 23.214], [9.849, 8.508, 23.211], [3.535, 8.356, 18.015], [1.098, 7.217, 23.584], [4.6, 0.597, 22.115], [2.843, 7.255, 21.626], [5.986, 5.919, 17.82], [1.099, 1.968, 23.586], [2.411, 3.362, 17.49], [9.847, 10.532, 18.812], [9.879, 2.978, 19.715], [2.85, 2.006, 21.632], [0.594, 6.59, 17.402], [4.262, 7.236, 16.346], [2.848, 3.261, 23.215], [4.421, 3.21, 19.089], [4.457, 2.875, 15.848], [4.527, 4.223, 17.352], [6.35, 4.726, 21.822], [6.349, 7.252, 21.628], [9.889, 7.986, 16.569], [2.211, 10.404, 14.516], [5.461, 8.834, 16.328], [8.436, 7.901, 15.092], [8.1, 0.594, 22.113], [1.098, 5.846, 22.11], [8.378, 0.746, 19.925], [8.556, 6.99, 17.788], [8.098, 1.967, 23.582], [1.1, 0.596, 22.114], [8.986, 9.718, 17.205], [8.101, 5.843, 22.111], [9.852, 7.252, 21.628], [6.348, 8.509, 23.21], [2.85, 9.98, 21.823], [1.065, 9.247, 16.625], [1.224, 0.434, 19.94], [6.36, 1.827, 12.722], [3.672, 1.8, 12.394], [2.233, 8.49, 19.752], [6.087, 0.855, 17.255], [6.474, 3.442, 17.286], [6.125, 2.167, 15.918], [6.599, 5.951, 12.782], [7.451, 8.09, 11.661], [6.799, 3.61, 14.533], [3.009, 8.015, 15.021], [3.561, 10.152, 12.725], [7.321, 10.005, 15.676], [5.771, 4.936, 13.912], [5.798, 0.909, 14.582], [3.238, 5.801, 17.448], [1.351, 3.463, 19.789], [2.448, 1.964, 15.692], [6.395, 2.001, 19.276]]}, "notes_on_the_results": {"known_limit": "Where our DFT code holds a lanthanide's 4f shell in the core, it uses pslibrary's PAW files with an added f projector. That projector was set by agreement with VASP, so a repeat in VASP isn't wholly independent. "}, "run_times": ["melt and quench of 2 cells with the learned potential PET-MAD, 64 runs (164 atoms): 2,030 to 4,439 s each on 4 vCPUs (AMD EPYC, Intel Xeon).", "r²SCAN relaxation in our DFT code, 128 runs (164 atoms): 111 to 1,265 s each on 16 vCPUs (AMD EPYC, Intel Xeon).", "HSE06 single point in our DFT code, 4 runs (164 atoms): 467 to 897 s each on 16 vCPUs (AMD EPYC, Intel Xeon)."]}